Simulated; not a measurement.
{"formula": "CsReO2F4", "space_group": "P-42_1m", "property": "refractive index and optical absorption", "method": {"name": "r²SCAN+rVV10 by independent particles, moved to HSE06's gap, without excitons, local fields, phonons or spin–orbit coupling", "program": "dft", "known_error": "In our tests on 54 crystals with direct gaps over 1.2 eV, it missed the refractive index measured below the gap by 3% on average, while Abbe numbers were about a quarter too high, and absorption near the edge was often only half the measured."}, "notes": ["If p, d or f levels of Re form a band edge, spin–orbit coupling mixes them, which can brighten a weak or forbidden transition, though not one that parity forbids, and can shrink the spread between polarisations.", "The onsets share the error of HSE06's gap. In our tests on 35 oxides of early transition metals to which it gave over 4 eV, HSE06's gap was always wider than the measured one, mostly an edge of absorption, by 1.0 eV on average.", "The remaining notes are on the crystal's structure and ground state.", "The gap of a halide in r²SCAN+rVV10 is typically 25 to 35% too narrow, by our tests.", "With spin–orbit coupling a gap in r²SCAN+rVV10 is usually too narrow, so it needn't be nearer the real one than the gap without."], "caution": "Some of these results are doubtful; see the notes after them.", "values": {"refractive_index_at_long_wavelengths": 1.58, "electronic_permittivity": 2.48, "refractive_index_at_589_nm": 1.6, "refractive_index_at_589_nm_by_polarisation": {"across c": 1.6, "along c": 1.61}, "birefringence_at_long_wavelengths": 0.008, "birefringence_at_589_nm": 0.007, "abbe_number": 33, "onset_of_direct_absorption_at_1_per_μm_eV": 5.11, "onset_above_band_gap_eV": 0.01, "onset_of_direct_absorption_at_10_per_μm_eV": 5.98, "direct_absorption_at_589_nm_per_μm": 0, "efficiency_of_an_ideal_solar_cell_0.5_μm_thick_by_direct_absorption_percent": 0.0}, "structure": {"cell": {"a": 6.519, "c": 8.426}, "sites": [["Cs", "2c", 0, 0.5, 0.1951], ["Re", "2c", 0, 0.5, 0.6956], ["O", "4e", 0.1428, 0.6428, 0.5682], ["F", "4e", 0.1368, 0.6368, 0.8753], ["F", "4e", 0.3001, 0.8001, 0.2696]], "relaxed_in": "r²SCAN+rVV10", "starting_structure": "a calculated one, made by putting other elements into a structure from the Materials Project or the Crystallography Open Database and relaxing it with the learned potential PET-OMat"}, "ground_state": {"method": "r²SCAN+rVV10", "program": "dft", "energy_above_hull_meV_per_atom": 55, "magnetic_order": "none"}, "notes_on_the_results": {"notes": ["Every transition is moved up by 1.27 eV, which makes the least direct gap 5.11 eV, as in HSE06. That is also its band gap, to within 0.02 eV.", "The transition across r²SCAN+rVV10's least direct gap, at A, is forbidden or nearly so: its Kane energy 2|p|²/m is under 0.01 eV. The first transition at that point whose mean Kane energy is 1 eV or more lies 0.94 eV higher.", "Some polarisation reaches 1 per μm at 5.11 eV, but from 5.20 to 5.92 eV none does, and only at 5.97 eV do they all. By axis, it is first reached at 5.11 eV across c and 5.97 eV along c. In between, the strongest absorption falls back to 0.00 per μm, at 5.62 eV.", "Up to 12 eV, the mean ε₂, smoothed by 0.1 eV, has 7 peaks, of which the lowest in energy and the most prominent are 4.5 at 6.6 eV, 2.3 at 7.4 eV, 1.6 at 10.5 eV and 3.9 at 11.6 eV.", "Spin–orbit coupling, which is left out, narrows the least direct gap by 0.16 eV, and may move the onsets by as much.", "A weaker band lies below the main absorption, and the onset at 1 per μm may be either's.", "The remaining notes are on the crystal's structure and ground state.", "The crystal's relaxation moved far from the starting structure.", "The crystal's strongest bonds, judged by their lengths, formed layers before its relaxation, and now form a three-dimensional network.", "The crystal lies 55 meV per atom above another structure of this formula, one built by analogy with a form of CsReO₂Cl₄, in space group P2_1/c."]}, "run_times": {"this_property": ["HSE06 single point with band energies (16 atoms, 3×3×3 k-mesh, bands at 6 k-points): 20 s on 16 vCPUs (AMD EPYC).", "r²SCAN+rVV10 single point with independent-particle optics (16 atoms, 54 k-points, 141 bands, k·p interpolation between the k-points): 41 s on 4 vCPUs (AMD EPYC).", "r²SCAN+rVV10 single point with independent-particle optics (16 atoms, 54 k-points, 1 k-point for the optics, 45 empty bands): 30 s on 4 vCPUs (AMD EPYC).", "Together these used 10 vCPU-minutes."]}}